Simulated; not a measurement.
{"formula": "Ag2Cu2AsO6", "space_group": "C2/m", "property": "relaxed structure and formation energy", "method": {"name": "r²SCAN", "program": "dft", "known_error": "On oxides and halides in our tests, it missed measured formation enthalpies by 0.07 eV per atom and volumes by 1% on average. Its competing phases and elements may have used any of our builds. Put on one zero, their energies agreed within 0.13 meV per atom in nine of ten, but about one magnetic run in fifty ended in another state."}, "notes": ["A learned potential took the relaxation's first steps, and DFT finished it. No distortion of lower symmetry was looked for, except any that an order of spins or orbitals brings, so the crystal may be unstable against one.", "The hull is built from a list of measured and predicted phases of these elements, in the same method. Most of those were relaxed by a learned potential and then loosely by DFT, which in a few left the potential's cell as it was.", "In our tests the cohesive energies of 22 transition metals missed by 0.4 eV per atom on average, and a compound carries its elements' errors in proportion.", "The states at the Fermi level are averaged over about 0.1 eV.", "A label such as O1 counts that element's sites, in the structure's order.", "The formation energy is relative to fcc Ag, fcc Cu, black As (not its usual form) and O₂ molecules.", "Our list of phases has no other structure of this formula, so none was compared.", "r²SCAN binds monovalent Cu in oxides too weakly against divalent Cu and the metal, by about 0.1 eV for each Cu atom in our test against measurement. So it makes Cu₂O unstable against CuO and Cu, though the real one is stable.", "Without a U, r²SCAN can turn an insulating oxide or halide with moments into a metal.", "r²SCAN can give a metal moments that are too large, or that the real one lacks, and can choose the wrong order."], "caution": "Some of these results are doubtful; see the notes after them.", "structure": {"cell": {"a": 5.141, "b": 8.696, "c": 6.095, "beta": 88.92}, "sites": [["Ag", "4g", 0, 0.1639, 0], ["Cu", "4h", 0, 0.3349, 0.5], ["As", "2c", 0, 0, 0.5], ["O", "4i", 0.3085, 0, 0.3447], ["O", "8j", 0.1366, 0.1562, 0.6705]], "relaxed_in": "r²SCAN", "before_relaxation": {"source": "a calculated one from the Alexandria database", "space_group": "C2/m", "cell": {"a": 5.508, "b": 8.595, "c": 6.159, "beta": 95.18}, "sites": [["Ag", "4g", 0, 0.1664, 0], ["Cu", "4h", 0, 0.3335, 0.5], ["As", "2c", 0, 0, 0.5], ["O", "4i", 0.2991, 0, 0.3612], ["O", "8j", 0.1262, 0.1605, 0.6807]]}}, "values": {"formation_energy_eV_per_atom": -0.752, "energy_above_hull_meV_per_atom": 43, "cohesive_energy_eV_per_atom": 3.79, "band_gap_eV": 0.0, "states_at_fermi_level_per_eV_per_atom": 0.19, "unenhanced_sommerfeld_coefficient_mJ_per_K2_per_mol_of_atoms": 0.44, "density_g_per_cm3": 6.26, "volume_Å3_per_atom": 12.38, "magnetic_order": "antiferromagnetic", "kind_of_order_is_decided_in_this_method": false, "net_moment_μB_per_formula_unit": 0.0, "dimensions_of_bonding": 3, "is_polar": false, "nearest_neighbours_Å": {"As–O": 1.83, "Cu–O": 1.99, "Ag–O": 2.12}, "neighbours": {"Ag": "2 O at 2.12 Å (176° apart) and 3 Ag (1 at 2.85 and 2 at 2.98 Å)", "Cu": "6 O (2 at 1.99, 2 at 2.00 and 2 at 2.12 Å) [CuO₆ octahedron, angles 77 to 100°]", "As": "6 O (2 at 1.83 and 4 at 1.86 Å) [AsO₆ octahedron, angles 86 to 94°]", "O1": "1 As at 1.83 Å and 2 Cu at 1.99 Å", "O2": "1 As at 1.86 Å, 2 Cu at 2.00 and 2.12 Å and 1 Ag at 2.12 Å"}, "shortest_distances_of_other_pairs_Å": {"Cu–Cu": 2.87, "Ag–Cu": 3.39}, "lowest_mixture_of_other_formulas": [{"formula": "AgCu4(AsO4)3", "space_group": "C2/c", "share_of_atoms": 0.455, "formation_energy_eV_per_atom": -1.038, "structure_is_from": "the Materials Project"}, {"formula": "AgCuO2", "space_group": "P6_3/mmc", "share_of_atoms": 0.364, "formation_energy_eV_per_atom": -0.511}, {"formula": "Ag3AsO4", "space_group": "C2/c", "share_of_atoms": 0.182, "formation_energy_eV_per_atom": -0.757, "structure_is_by_analogy": true}], "energy_above_that_mixture_meV_per_atom": 43}, "notes_on_the_results": {"notes": ["Through its 6 O, Cu shares edges with 3 Cu and 3 As. Through its 6 O, As shares edges with 6 Cu. That count leaves out Ag.", "The AgCuO₂ in the mixture lies 28 meV per atom below a measured form, which is in space group C2/m (COD 1509290).", "The magnetic order is undecided, since the lowest states are too close to rank with confidence."]}, "run_times": {"relaxation_and_ground_state": ["The learned potential PET-MAD, first guess at the structure, which DFT may not use (11 atoms): 14 s on 4 vCPUs (AMD EPYC).", "r²SCAN single point, 11 runs (11 atoms): from 13 s (144 k-points, light settings) to 32 s (144 k-points, spin-polarised, light settings) on 4 vCPUs (AMD EPYC), summing to 4.1 min.", "r²SCAN single point, 14 runs (spin-polarised): from 9 s (22 atoms, 72 k-points, light settings) to 48 s (22 atoms, 336 k-points) on 16 vCPUs (AMD EPYC), summing to 4.2 min.", "r²SCAN relaxation, 4 runs (spin-polarised): from 14 s (22 atoms, 144 k-points, 2 steps) to 40 s (22 atoms, 126 k-points, 9 steps) on 16 vCPUs (AMD EPYC), summing to 1.8 min.", "r²SCAN single point with band energies (22 atoms, 336 k-points, bands at 241 k-points, spin-polarised): 1.8 min on 16 vCPUs (AMD EPYC).", "Together these used 2.4 vCPU-hours."]}}